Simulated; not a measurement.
{"series": "Capture at the levels of Be_Al–Ti_Al in wurtzite AlN", "what_changes": "the charge", "about": "These values are gathered from the members' own records, and the series may have further members that aren't given here. A pair of members is compared in the methods that have both. The methods disagree on it if two put it in opposite orders, each by more than any stated margin, and it's otherwise too close to tell if one is within that margin. Signs are counted likewise. A percentage is null where the mean size is within the margin. Agreement between methods doesn't show that they're right.", "quantities": [{"quantity": "the level above the valence band, in eV", "methods_and_checks": ["DFT, in supercells of 120 to 224 sites, with the screened hybrid HSE06, r²SCAN with 1/ε∞ of exact exchange (DD-r²SCAN), the middle-range hybrid HISS and plain r²SCAN. Each has its own band edges and its own curves, along the line between the two charges' minima. A small v is a vacancy. HSE06's levels passed their lab check, missing 55 measured ones, mostly in Si, Ge and GaN, by 0.13 eV on average (10% of the gap), while HISS's and r²SCAN's failed it. HSE06's differences within a host missed by 0.14 eV, nearly their own mean size, its only three in oxides were about 0.4 eV too shallow, and no gate oxide or silicon nitride was checked."], "members": [{"member": "(+1/0)", "note": "Its own record has further notes. It's outside the gap in r²SCAN.", "HSE06": 0.44, "DD-r²SCAN": 1.01, "HISS": 0.95, "r²SCAN": -0.04}, {"member": "(0/-1)", "HSE06": 4.05, "DD-r²SCAN": 4.43, "HISS": 4.2, "r²SCAN": 3.72}, {"member": "(-1/-2)", "note": "Its own record has further notes. It's outside the gap in r²SCAN.", "HSE06": 5.54, "DD-r²SCAN": 5.99, "HISS": 5.94, "r²SCAN": 5.0}], "agreement": {"margin": 0.03, "all methods": {"on_each_pair's_order": {"agree": 3, "disagree": 0}}, "DD-r²SCAN against HSE06": {"on_each_member's_sign": {"agree": 3, "disagree": 0}, "on_each_pair's_order": {"agree": 3, "disagree": 0}, "mean_difference": 0.467, "mean_absolute_difference_as_percent_of_the_mean_size": 14.0, "mean_absolute_difference_in_changes_between_members_as_percent_of_their_mean_size": 3.7}, "HISS against HSE06": {"on_each_member's_sign": {"agree": 3, "disagree": 0}, "on_each_pair's_order": {"agree": 3, "disagree": 0}, "mean_difference": 0.353, "mean_absolute_difference_as_percent_of_the_mean_size": 10.6, "mean_absolute_difference_in_changes_between_members_as_percent_of_their_mean_size": 7.1}, "r²SCAN against HSE06": {"on_each_pair's_order": {"agree": 3, "disagree": 0}, "mean_difference": -0.45, "mean_absolute_difference_as_percent_of_the_mean_size": 13.5, "mean_absolute_difference_in_changes_between_members_as_percent_of_their_mean_size": 4.1}}}, {"quantity": "the mean of the two charges' relaxation energies, in eV", "methods_and_checks": ["DFT, in supercells of 120 to 224 sites, with the screened hybrid HSE06, r²SCAN with 1/ε∞ of exact exchange (DD-r²SCAN), the middle-range hybrid HISS and plain r²SCAN. Each has its own band edges and its own curves, along the line between the two charges' minima. A small v is a vacancy. These missed their lab check: 20 in HSE06, mostly in GaN, were too large by 0.17 eV on average (53% of their mean), as an offset and not a factor, though changes within a host were good to 28%."], "members": [{"member": "(+1/0)", "note": "Its own record has further notes. HSE06's, DD-r²SCAN's, HISS's and r²SCAN's rest on an extended curve.", "HSE06": 1.22, "DD-r²SCAN": 1.39, "HISS": 1.51, "r²SCAN": 1.05}, {"member": "(0/-1)", "HSE06": 0.89, "DD-r²SCAN": 0.94, "HISS": 0.99, "r²SCAN": 0.82}, {"member": "(-1/-2)", "note": "Its own record has further notes.", "HSE06": 0.74, "DD-r²SCAN": 0.82, "HISS": 0.87, "r²SCAN": 0.68}], "agreement": {"margin": 0.03, "all methods": {"on_each_member's_sign": {"agree": 3, "disagree": 0}, "on_each_pair's_order": {"agree": 3, "disagree": 0}}, "DD-r²SCAN against HSE06": {"on_each_member's_sign": {"agree": 3, "disagree": 0}, "on_each_pair's_order": {"agree": 3, "disagree": 0}, "mean_difference": 0.1, "mean_absolute_difference_as_percent_of_the_mean_size": 10.5, "mean_absolute_difference_in_changes_between_members_as_percent_of_their_mean_size": 25.0}, "HISS against HSE06": {"on_each_member's_sign": {"agree": 3, "disagree": 0}, "on_each_pair's_order": {"agree": 3, "disagree": 0}, "mean_difference": 0.173, "mean_absolute_difference_as_percent_of_the_mean_size": 18.2, "mean_absolute_difference_in_changes_between_members_as_percent_of_their_mean_size": 39.6}, "r²SCAN against HSE06": {"on_each_member's_sign": {"agree": 3, "disagree": 0}, "on_each_pair's_order": {"agree": 3, "disagree": 0}, "mean_difference": -0.1, "mean_absolute_difference_as_percent_of_the_mean_size": 10.5, "mean_absolute_difference_in_changes_between_members_as_percent_of_their_mean_size": 22.9}}}, {"quantity": "the classical barrier to capturing an electron, in eV, where the level is in the gap and the curves give one under 2.5", "methods_and_checks": ["DFT, in supercells of 120 to 224 sites, with the screened hybrid HSE06, r²SCAN with 1/ε∞ of exact exchange (DD-r²SCAN), the middle-range hybrid HISS and plain r²SCAN. Each has its own band edges and its own curves, along the line between the two charges' minima. A small v is a vacancy. These missed their lab check: half of 16 in HSE06 were 0.12 to 2.3 eV where the measured activation energy is under 0.09, so a high one doesn't show that the real capture is slow."], "members": [{"member": "(+1/0)", "note": "Its own record has further notes. HSE06's is over 2.5."}, {"member": "(0/-1)", "r²SCAN": 0.05}, {"member": "(-1/-2)", "note": "Its own record has further notes.", "DD-r²SCAN": 0.01, "HISS": 0.01}]}]}